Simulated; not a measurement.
{"title": "NH₃ replacing Cl on (*Si)₃SiCl, on Si(111), with one Cl on each top Si atom", "sort": "exchange of an end group", "process": "chemical etching, by neutral molecules or atoms in a vacuum, with no ions, light or solvent", "equation": "(*Si)₃SiCl + NH₃(g) → (*Si)₃Si(NH₂) + HCl(g)", "notation": "A star marks an atom that is bound to the rest of the solid, a dot a dangling bond, and (g) one molecule or atom in the gas.", "surface": "Si(111), with one Cl on each top Si atom.", "molecules": ["NH₃, ammonia"], "series": [{"series": "A molecule breaks one of a surface atom's bonds (the proton's relay: none; the surface: Si(111), with one Cl on each top Si atom; the site: 1; the bond: to Cl; the atom's end groups: Cl; the atom's bonds to the solid: 3)", "what_changes": "the etchant", "here": "NH₃"}, {"series": "A molecule breaks one of a surface atom's bonds (the etchant: NH₃; the proton's relay: none; the atom's end groups: Cl; the atom's bonds to the solid: 3; the kind of bond: an end group's)", "what_changes": "the surface and its site", "here": "Si(111), with one Cl on each top Si atom; site 1; (*Si)₃SiCl; bond to Cl"}, {"series": "A molecule breaks one of a surface atom's bonds (the etchant: NH₃; the proton's relay: none; the surface: Si(111), with one X on each top Si atom; the site: 1; the bond: to X; the atom's end groups: X; the atom's bonds to the solid: 3)", "what_changes": "the halogen X", "here": "Cl"}], "method": {"slab": "The slab was cut from the bulk crystal, with 3 bilayers and an H-capped back. The lowest bilayer and its H are held. For this record DFT relaxed all but the 27 held atoms of the slab's 72 (Si₅₄H₉Cl₉), in a periodic cell of 11.53 by 11.53 Å at 120° (1.15 nm²) that is 27.5 Å high. The cell's sides and the held atoms' places were set beforehand, with our DFT code, another plane-wave PAW code.", "dft": "Plane-wave PAW DFT in VASP 6.6.1, with a cutoff of 500 eV, a 2×2 mesh of k-points shifted from Γ by 0.5 and 0.5 of a step, Gaussian smearing of 0.01 eV and a dipole correction. Each gas is one molecule in a box, at the same cutoff. The PAW datasets are VASP's Cl_h, H_GW, N_GW_new and Si, whose projectors are applied in real space on slabs. Structures were converged on r²SCAN+rVV10's own forces, to 0.03 eV/Å unless a doubt says otherwise, by our optimiser, in which a learned potential only chooses the next point. Each energy is then a single point from a fresh start, with its total moment held at a whole number. Where a closed shell on a slab had orbitals that polarise easily, or a narrow gap, a start with opposed moments was tried too, and a triplet if that won, if the gap was narrow or, in r²SCAN+rVV10, if one atom had filled and empty levels close together. A molecule with a small gap was tried at other total moments. Other methods began from r²SCAN+rVV10's moments, and on a slab kept an open shell's total. The lowest state is given, and that search can miss a lower one. The values in HSE06-D3(BJ), rev-vdW-DF2 and RPBE are such single points on r²SCAN+rVV10's structures, and not those methods' own minima or saddles. RPBE has no dispersion term, so can put a state that dispersion binds, as it does a large adsorbed molecule, far too high. Short launches in RPBE start each run, seed its spins, and print the charges of r²SCAN+rVV10's orbitals, which they then hold still. Their energies and forces, of which VASP can warn, aren't used. HSE06's exact exchange is on VASP's coarser grid (PRECFOCK = Fast), which by an estimate puts about 1% of such cases off by 0.02 to 0.05 eV, or over 10% of a small value.", "search": "Paths were searched with the potential PET-MAD (PET-MAD-S 1.6, learned from r²SCAN without spin), with D3(BJ) added. From 1 choice of reacting atoms it relaxed 97 poses with the bonds half made, tried to climb from 4 of them to saddles, and drove the bonds from 10 other starts, and found 10 paths, repeats included. 4 of the lowest paths were then tried in DFT. The record gives one that runs downhill from the gas if there is one, and otherwise the lowest, preferring those without side reactions. Each saddle has a negative curvature in DFT, and was followed down on both sides. A lower path, or another reaction altogether, may exist. Any barrier between the gas and the path's start wasn't searched for in DFT. Beside those counts, a second search from 23 new starts, with another learned potential, offered DFT two further paths. The path that is given came from it. The lowest product was also sought by a second search, from new starts.", "clusters": "A value “on a cluster” is the slab's in HSE06-D3(BJ), plus the named method's less HSE06-D3(BJ)'s on H12ClNSi4, which is cut from each structure around the reacting atoms, with H on its 9 cut bonds. A gas is its own cluster. Those runs are PySCF's, all-electron and scalar-relativistic (X2C), with density fitting and no counterpoise correction. The functionals are in x2c-TZVPPall with added diffuse functions, and the VV10 and rVV10 terms are evaluated on densities that were converged without them. CCSD(T) is on restricted Hartree–Fock orbitals in x2c-TZVPPall, with a frozen core, and without the empty natural orbitals that MP2 and HSE06 hardly fill. MP2 adds those orbitals and the step to x2c-QZVPPall with diffuse functions, without extrapolating. Whatever the cluster leaves out, such as most of a molecule's binding by dispersion, stays the hybrid's. As a test of the cut, the change from r²SCAN+rVV10 to HSE06-D3(BJ) in the barrier differs by 0.01 eV between cluster and slab, or 1% of that value. In six steps of deposition, ωB97M-V's values on a cluster lay a mean 0.07 eV (6%) from its values on the whole slab in our DFT code, mostly binding more, and 0.19 eV (25%) for one adsorption.", "zero_point_terms": "They are harmonic, from the vibrations of 9 atoms at and around the reacting bonds, with all the others held. DFT's are from central differences of 0.03 Å, which soften the turning of an X–H, so that a free H₂'s or HF's reads up to about 200i cm⁻¹. "}, "known_errors": ["Where 17 saddles from the same search were set against experiments, mostly for small molecules on silicon and metals, r²SCAN+rVV10's energy from the gas was off by 0.38 eV on average (70% of their mean size), and too low in 16. Against seven measured activation energies of eliminations from silanes, halodisilanes and germanes in the gas, r²SCAN+rVV10 with zero-point terms was off by 0.18 eV on average (8%), and missed our mark on the changes between like reactions (0.28 eV off, or about 100% of their mean size). On those molecules ωB97M-V (7%) and CCSD(T) (5%) met our marks. The highest step of one atom's removal didn't predict the measured activation energies of eight whole etches of Si and SiO₂, and missed our mark. Three of those, all by halogens or their atoms, had a stage for which no path to a stable product was found, and the other five were off by 0.8 eV on average (about 80%). These checks, and any counts of repeated searches, are from calculations in our DFT code, another code. The quickest 26 of 28 steps that were searched afresh in both codes had the same sort of outcome, though in one a search found only a part of the path. Their r²SCAN+rVV10 barriers and other energies differed by a mean 0.018 eV (under 2%), and by at most 0.05 eV but for two reaction energies (0.13 and 0.28 eV), whose searches probably found different products. The other 2 weren't compared.", "In a random 44 steps with a whole barrier, a harder search from another seed moved that by a mean 0.04 eV (3%), and lowered no highest saddle by over 0.05 eV, but in two it found only a barrier 0.3 or 0.5 eV (5 or 48%) higher. Of eight with a partial or stray path, it lowered one by 1.05 eV (75% of those barriers' mean). Of 11 with no barrier, it gave a saddle in one. ", "Energies are electronic ones, extrapolated to no smearing, with no zero-point, thermal or entropy terms and no spin–orbit coupling. They hold for this slab and coverage, and the slab's size wasn't varied for this case."], "reacting_bonds": {"mechanism_searched": "The reacting Si atom gains NH₂, and the Cl atom from which it parts gains H.", "site_and_mechanism": "directly", "bonds_to_form": ["Si46–N73", "Cl64–H74"], "bonds_to_break": ["N73–H74", "Si46–Cl64"]}, "outcome": "Two saddles were found on the path.", "values": [{"quantity": "barrier", "definition": "The energy of saddle 2 less that of the adsorbed complex. It's the path's largest rise from a minimum to a later saddle. The path itself starts 0.05 eV above the latter, and no barrier between those two was calculated.", "eV": {"r²SCAN+rVV10": 0.93, "CCSD(T) on a cluster": 1.1, "HSE06-D3(BJ)": 0.96, "rev-vdW-DF2": 0.89, "RPBE": 1.54, "ωB97M-V on a cluster": 1.05}, "agreement": "The slab's 3 methods with dispersion span 0.07 eV, or 8% of r²SCAN+rVV10's value.", "zero_point_term_to_add_eV": {"r²SCAN+rVV10": 0.03}}, {"quantity": "saddle's energy from the gas", "definition": "The energy of saddle 2 less that of the reactants apart. It's negative where the saddle lies below the gas's level.", "eV": {"r²SCAN+rVV10": 0.8, "CCSD(T) on a cluster": 0.98, "HSE06-D3(BJ)": 0.84, "rev-vdW-DF2": 0.77, "RPBE": 1.58, "ωB97M-V on a cluster": 0.94}, "agreement": "The slab's 3 methods with dispersion agree on the sign, and span 0.07 eV, or 9% of r²SCAN+rVV10's value. RPBE, without dispersion, has the same sign as r²SCAN+rVV10.", "zero_point_term_to_add_eV": {"r²SCAN+rVV10": 0.05}}, {"quantity": "reverse barrier", "definition": "The energy of saddle 2 less that of the path's end. It's the largest such rise on the way back from the path's end.", "eV": {"r²SCAN+rVV10": 0.68, "CCSD(T) on a cluster": 0.81, "HSE06-D3(BJ)": 0.68, "rev-vdW-DF2": 0.63, "RPBE": 1.2, "ωB97M-V on a cluster": 0.75}, "agreement": "The slab's 3 methods with dispersion span 0.05 eV, or 7% of r²SCAN+rVV10's value.", "zero_point_term_to_add_eV": {"r²SCAN+rVV10": 0.08}}, {"quantity": "largest rise", "definition": "Each method's own largest rise from one state to a later one, between the reactants and the products, among the states that it calculated. In r²SCAN+rVV10 it's from the adsorbed complex to saddle 2.", "eV": {"r²SCAN+rVV10": 0.93, "CCSD(T) on a cluster": 1.1, "HSE06-D3(BJ)": 0.96, "rev-vdW-DF2": 0.89, "RPBE": 1.58, "ωB97M-V on a cluster": 1.05}, "agreement": "The slab's 3 methods with dispersion span 0.07 eV, or 8% of r²SCAN+rVV10's value.", "zero_point_term_to_add_eV": {"r²SCAN+rVV10": 0.03}}, {"quantity": "adsorption energy", "definition": "The energy of the adsorbed complex less that of the reactants apart. It's negative where the gas binds, before it reacts. Only places near the reacting sites were searched.", "eV": {"r²SCAN+rVV10": -0.13, "CCSD(T) on a cluster": -0.12, "HSE06-D3(BJ)": -0.12, "rev-vdW-DF2": -0.12, "RPBE": 0.04, "ωB97M-V on a cluster": -0.12}, "agreement": "The slab's 3 methods with dispersion agree on the sign, and span 0.01 eV, or 8% of r²SCAN+rVV10's value. RPBE, without dispersion, has the opposite sign to r²SCAN+rVV10.", "zero_point_term_to_add_eV": {"r²SCAN+rVV10": 0.02}}, {"quantity": "reaction energy", "definition": "The energy of the products apart less that of the reactants apart. It's negative where the step releases energy. The surface after was relaxed from this path's end, and may not be in its lowest form.", "eV": {"r²SCAN+rVV10": 0.39, "CCSD(T) on a cluster": 0.39, "HSE06-D3(BJ)": 0.43, "rev-vdW-DF2": 0.39, "RPBE": 0.38, "ωB97M-V on a cluster": 0.4}, "agreement": "The slab's 3 methods with dispersion agree on the sign, and span 0.04 eV, or 10% of r²SCAN+rVV10's value. RPBE, without dispersion, has the same sign as r²SCAN+rVV10.", "zero_point_term_to_add_eV": {"r²SCAN+rVV10": -0.1}}, {"quantity": "reaction energy before anything leaves", "definition": "The energy of the path's end less that of the reactants apart.", "eV": {"r²SCAN+rVV10": 0.12, "CCSD(T) on a cluster": 0.17, "HSE06-D3(BJ)": 0.16, "rev-vdW-DF2": 0.14, "RPBE": 0.38, "ωB97M-V on a cluster": 0.19}, "agreement": "The slab's 3 methods with dispersion agree on the sign, and span 0.04 eV, or 33% of r²SCAN+rVV10's value. RPBE, without dispersion, has the same sign as r²SCAN+rVV10.", "zero_point_term_to_add_eV": {"r²SCAN+rVV10": -0.03}}, {"quantity": "desorption energy of what leaves", "definition": "The energy of the products apart less that of the path's end. It includes the surface's relaxation afterwards, and no barrier to it was searched for.", "eV": {"r²SCAN+rVV10": 0.27, "CCSD(T) on a cluster": 0.22, "HSE06-D3(BJ)": 0.27, "rev-vdW-DF2": 0.25, "RPBE": -0.01, "ωB97M-V on a cluster": 0.21}, "agreement": "The slab's 3 methods with dispersion agree on the sign, and span 0.02 eV, or 7% of r²SCAN+rVV10's value.", "zero_point_term_to_add_eV": {"r²SCAN+rVV10": -0.07}}], "rate_constants": {"about": "log₁₀ of rates in s⁻¹ over one saddle at one site, by harmonic transition-state theory. Each takes its method's energies, and r²SCAN+rVV10's quantum vibrations of the atoms that the zero-point terms cover, with those under 50 cm⁻¹ raised to that. The spread is that of the methods with dispersion. It isn't the whole error, since tunnelling, other paths, anharmonic motion and the other atoms' entropy are left out. None is given where a barrier is too low for the theory, or from a molecule that the method binds by under 3kT. They haven't been checked against measurements, and aren't rates of growth or etching.", "tables": [{"of": "From the gas over saddle 2. It's for a free site and an ideal gas at 1 Torr, and holds while adsorbed molecules mostly desorb again. None is given where they would mostly fill the site.", "rates": [{"celsius": 25, "log10_per_second": {"r²SCAN+rVV10": -12.4, "CCSD(T) on a cluster": -15.4, "HSE06-D3(BJ)": -13.1, "rev-vdW-DF2": -11.9, "RPBE": -25.6, "ωB97M-V on a cluster": -14.7}, "spread_in_decades": 3.5}, {"celsius": 250, "log10_per_second": {"r²SCAN+rVV10": -6.5, "CCSD(T) on a cluster": -8.2, "HSE06-D3(BJ)": -6.9, "rev-vdW-DF2": -6.2, "RPBE": -14.1, "ωB97M-V on a cluster": -7.8}, "spread_in_decades": 2.0}, {"celsius": 600, "log10_per_second": {"r²SCAN+rVV10": -3.3, "CCSD(T) on a cluster": -4.3, "HSE06-D3(BJ)": -3.5, "rev-vdW-DF2": -3.1, "RPBE": -7.8, "ωB97M-V on a cluster": -4.1}, "spread_in_decades": 1.2}]}, {"of": "From the adsorbed complex over saddle 2. The molecule can desorb instead, so this doesn't rank gases by how readily they react.", "rates": [{"celsius": 25, "log10_per_second": {"r²SCAN+rVV10": -6.1, "CCSD(T) on a cluster": -8.8, "HSE06-D3(BJ)": -6.6, "rev-vdW-DF2": -5.4, "RPBE": null, "ωB97M-V on a cluster": -8.1}, "spread_in_decades": 3.4}]}, {"of": "Backwards from the path's end over saddle 2. The molecule can desorb instead, so this doesn't rank gases by how readily they react.", "rates": [{"celsius": 25, "log10_per_second": {"r²SCAN+rVV10": -1.5, "CCSD(T) on a cluster": -3.8, "HSE06-D3(BJ)": -1.5, "rev-vdW-DF2": -0.7, "RPBE": null, "ωB97M-V on a cluster": -2.7}, "spread_in_decades": 3.1}, {"celsius": 250, "log10_per_second": {"r²SCAN+rVV10": 3.7, "CCSD(T) on a cluster": 2.4, "HSE06-D3(BJ)": 3.7, "rev-vdW-DF2": 4.2, "RPBE": null, "ωB97M-V on a cluster": 3.0}, "spread_in_decades": 1.8}]}]}, "notes": ["Where two minima follow each other on the path, the saddle between them wasn't located. They can differ in conformation or in bonding.", "A separate search over sites and conformers found no product of this equation alone that lies more than 0.05 eV below this path's."], "states": {"about": "All of these are r²SCAN+rVV10's, unless a key names another method. An atom's number is its place in the cell, and a bonded neighbour is any atom within about 1.3 times the sum of the covalent radii, which at a saddle can be a mere contact. Energies count from the surface before the step, with any arriving gas far away. An imaginary wavenumber is from DFT's curvature along a direction that the optimiser's model gave, so its size is roughly a lower limit. Stiff vibrations are the harmonic ones above 1300 cm⁻¹, of the atoms around the reacting bonds alone. A slab's gap and edges are those of the whole thin slab at its k-points, surface states and underside included, so they aren't the material's own. Those points omit Γ, so they can overstate even the slab's gap, and serve only to compare states. Where a molecule has no bound empty level, its LUMO is a state of its box. The dipole is the whole cell's, and is positive where its positive end is on top. Bader's charges are left out where their basins were doubtful, and on a slab with covalent bonds between like atoms, where their signs can mislead. Hirshfeld's are on another scale, and are usually several times smaller. ", "in_order": [{"state": "the surface before the step", "is": "a minimum", "lengths_Å": {"Si46–Cl64": 2.06}, "bonded_neighbours_Å": {"Si46": "Cl64 2.06, Si37 2.35, Si45 2.35, Si43 2.35", "Cl64": "Si46 2.06"}, "hirshfeld_charges_e": {"Si46": 0.1, "Cl64": -0.08}, "gap_eV": {"r²SCAN+rVV10": 1.32, "HSE06-D3(BJ)": 1.76}, "band_edges_from_the_vacuum_eV": {"r²SCAN+rVV10": {"highest_filled": -6.03, "lowest_empty": -4.71}, "HSE06-D3(BJ)": {"highest_filled": -6.33, "lowest_empty": -4.57}}, "dipole_e_Å": -0.68}, {"state": "the arriving gas", "is": "a molecule of NH₃", "lengths_Å": {"N73–H74": 1.01}, "stiff_vibrations_per_cm": [1663, 1665, 3449, 3570, 3574], "bonded_neighbours_Å": {"N73": "H75 1.01, H74 1.01, H76 1.01", "H74": "N73 1.01"}, "hirshfeld_charges_e": {"N73": -0.3, "H74": 0.1}, "homo_lumo_gap_eV": {"r²SCAN+rVV10": 6.21, "HSE06-D3(BJ)": 6.75}}, {"state": "the adsorbed complex", "is": "a minimum off the path, the lowest that was found with the gas whole, which may lie at another site", "energy_eV": -0.13, "lengths_Å": {"N73–H74": 1.01, "N73–Cl64": 3.27, "H76–Cl65": 3.07}, "stiff_vibrations_per_cm": [1655, 1656, 3440, 3562, 3567], "bonded_neighbours_Å": {"Cl64": "Si46 2.06", "Cl65": "Si47 2.06", "N73": "H75 1.01, H76 1.01, H74 1.01", "H74": "N73 1.01", "H76": "N73 1.01"}, "hirshfeld_charges_e": {"Cl64": -0.05, "Cl65": -0.07, "N73": -0.31, "H74": 0.08, "H76": 0.07}, "gap_eV": {"r²SCAN+rVV10": 1.32, "HSE06-D3(BJ)": 1.76}, "dipole_e_Å": -0.7}, {"state": "the path's start", "is": "a minimum", "energy_eV": -0.08, "lengths_Å": {"Si46–N73": 5.37, "Cl64–H74": 3.72, "N73–H74": 1.01, "Si46–Cl64": 2.06}}, {"state": "saddle 1", "is": "a saddle", "energy_eV": 0.75, "lengths_Å": {"Si46–N73": 2.49, "Cl64–H74": 2.6, "N73–H74": 1.02, "Si46–Cl64": 2.13}, "angles_deg": {"H74–N73–Si46": 101, "Cl64–Si46–N73": 71, "N73–H74–Cl64": 85, "Si46–Cl64–H74": 74}, "stiff_vibrations_per_cm": [1602, 1622, 3428, 3556, 3561], "bonded_neighbours_Å": {"Si46": "Cl64 2.13, Si45 2.37, Si43 2.37, Si37 2.38", "Cl64": "Si46 2.13", "N73": "H75 1.01, H76 1.02, H74 1.02", "H74": "N73 1.02"}, "hirshfeld_charges_e": {"Si46": 0.13, "Cl64": -0.08, "N73": -0.23, "H74": 0.1}, "gap_eV": {"r²SCAN+rVV10": 1.32, "HSE06-D3(BJ)": 1.75}, "dipole_e_Å": -0.41}, {"state": "intermediate 1", "is": "a minimum", "energy_eV": 0.56, "lengths_Å": {"Si46–N73": 1.96, "Cl64–H74": 2.56, "N73–H74": 1.02, "Si46–Cl64": 2.29}}, {"state": "intermediate 2", "is": "a minimum", "energy_eV": 0.6, "lengths_Å": {"Si46–N73": 1.93, "Cl64–H74": 2.23, "N73–H74": 1.02, "Si46–Cl64": 2.31}}, {"state": "saddle 2", "is": "a saddle", "energy_eV": 0.8, "lengths_Å": {"Si46–N73": 1.82, "Cl64–H74": 1.67, "N73–H74": 1.13, "Si46–Cl64": 3.48}, "angles_deg": {"H74–N73–Si46": 106, "Cl64–Si46–N73": 53, "N73–H74–Cl64": 163, "Si46–Cl64–H74": 38}, "stiff_vibrations_per_cm": [1335, 1467, 1555, 1796, 3344, 3401], "bonded_neighbours_Å": {"Si46": "N73 1.82, Si37 2.33, Si45 2.35, Si43 2.35", "Cl64": "H74 1.67", "N73": "H76 1.02, H75 1.02, H74 1.13, Si46 1.82", "H74": "N73 1.13, Cl64 1.67"}, "hirshfeld_charges_e": {"Si46": 0.15, "Cl64": -0.33, "N73": -0.17, "H74": 0.05}, "gap_eV": {"r²SCAN+rVV10": 1.33, "HSE06-D3(BJ)": 1.78}, "dipole_e_Å": -0.81}, {"state": "the path's end", "is": "a minimum", "energy_eV": 0.12, "lengths_Å": {"Si46–N73": 1.74, "Cl64–H74": 1.3, "N73–H74": 2.01, "Si46–Cl64": 4.82}, "stiff_vibrations_per_cm": [1559, 2630, 3441, 3521], "bonded_neighbours_Å": {"Si46": "N73 1.74, Si45 2.35, Si43 2.35, Si37 2.36", "Cl64": "H74 1.30", "N73": "H76 1.02, H75 1.02, Si46 1.74", "H74": "Cl64 1.30"}, "hirshfeld_charges_e": {"Si46": 0.14, "Cl64": -0.15, "N73": -0.27, "H74": 0.06}, "gap_eV": {"r²SCAN+rVV10": 1.32, "HSE06-D3(BJ)": 1.75}, "dipole_e_Å": -0.86}, {"state": "the surface after the step", "is": "a minimum", "lengths_Å": {"Si46–N73": 1.71}, "stiff_vibrations_per_cm": [1558, 3511, 3604], "bonded_neighbours_Å": {"Si46": "N73 1.71, Si45 2.35, Si43 2.35, Si37 2.37", "N73": "H75 1.01, H76 1.01, Si46 1.71"}, "hirshfeld_charges_e": {"Si46": 0.14, "N73": -0.29}, "gap_eV": {"r²SCAN+rVV10": 1.3, "HSE06-D3(BJ)": 1.74}, "band_edges_from_the_vacuum_eV": {"r²SCAN+rVV10": {"highest_filled": -5.76, "lowest_empty": -4.46}, "HSE06-D3(BJ)": {"highest_filled": -6.08, "lowest_empty": -4.34}}, "dipole_e_Å": -0.53}, {"state": "the leaving gas", "is": "a molecule of HCl", "lengths_Å": {"Cl64–H74": 1.28}, "stiff_vibrations_per_cm": [2976], "bonded_neighbours_Å": {"Cl64": "H74 1.28", "H74": "Cl64 1.28"}, "hirshfeld_charges_e": {"Cl64": -0.11, "H74": 0.11}, "homo_lumo_gap_eV": {"r²SCAN+rVV10": 7.79, "HSE06-D3(BJ)": 8.3}}]}, "structures": {"about": "Positions in Å of the reacting groups and the atoms that hold them, with the vacuum along +z. The minima and saddles are r²SCAN+rVV10's. The slab is periodic in its plane, so two bonded atoms may be printed a cell apart.", "the path's start": "Si37 5.77 5.55 13.76; Si43 1.93 5.55 13.77; Si45 3.85 2.22 13.77; Si46 3.85 4.44 14.54; Cl64 3.87 4.45 16.59; N73 5.67 5.50 19.48; H74 5.67 4.55 19.85; H75 6.48 5.96 19.87; H76 4.85 5.96 19.86", "saddle 1": "Si37 5.73 5.52 13.86; Si43 1.95 5.53 13.79; Si45 3.84 2.25 13.79; Si46 3.81 4.42 14.75; Cl64 2.72 3.79 16.46; N73 5.04 5.13 16.79; H74 5.14 4.24 17.27; H75 5.92 5.63 16.87; H76 4.32 5.66 17.27", "saddle 2": "Si37 5.81 5.57 13.64; Si43 1.93 5.53 13.86; Si45 3.83 2.23 13.87; Si46 3.94 4.49 14.51; Cl64 2.08 3.39 17.23; N73 4.32 4.72 16.28; H74 3.48 4.22 16.84; H75 5.21 4.30 16.54; H76 4.38 5.71 16.54", "the path's end": "Si37 5.74 5.53 13.74; Si43 1.93 5.53 13.77; Si45 3.84 2.23 13.77; Si46 3.84 4.43 14.60; Cl64 2.37 3.77 19.15; N73 3.81 4.42 16.34; H74 2.65 3.84 17.88; H75 4.57 3.90 16.77; H76 3.78 5.34 16.77"}, "run_times": ["search for the step's paths with the learned potential PET-MAD and D3(BJ) (76 atoms): 2,400 s on 16 vCPUs (AMD EPYC).", "starts for a second search with the learned potential PET-MAD and D3(BJ) (76 atoms): 198 s on 8 vCPUs (AMD EPYC).", "searches for saddles and their ends with a learned potential, and not DFT (76 atoms): 75 s on one shared H100.", "single points on a second search's paths with the learned potential PET-MAD and D3(BJ) (76 atoms): 32 s on 4 vCPUs (Intel Xeon).", "search for the lowest product with the learned potential PET-MAD and D3(BJ) (76 atoms): 109 s on 16 vCPUs (Intel Xeon).", "first guesses at the step's saddles with the learned potential PET-MAD and D3(BJ) (76 atoms): 219 s on 16 vCPUs (AMD EPYC).", "relaxations with a learned potential, and not DFT (74 atoms): 20 s on one shared H100.", "checks of the proposed structures with the learned potential PET-MAD and D3(BJ) (76 atoms): 18 s on 8 vCPUs (Intel Xeon).", "single points of a molecule or a capped cluster in HSE06-D3(BJ), ωB97M-V, r²SCAN+rVV10, in a triple-zeta basis, in PySCF, 8 runs (2 to 18 atoms): 9 to 105 s each on 8 vCPUs (AMD EPYC).", "CCSD(T) of a molecule or a capped cluster in a triple-zeta basis, with MP2 in a quadruple-zeta one, in PySCF, 8 runs (2 to 18 atoms): 7 to 271 s each on 8 vCPUs (AMD EPYC, Intel Xeon)."]}